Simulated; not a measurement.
{"material": "amorphous Al₀.₆Sm₀.₄O₁.₅ on GaN", "family": "amorphous insulators on GaN and silicon carbide", "design": {"channel": "GaN", "host": "Al", "guest": "Sm", "share": 0.4, "nitrogen": 0}, "what": "one cell of amorphous Al₀.₆Sm₀.₄O₁.₅", "formula": "Al26Sm18O66", "method": "Quenched from the melt with the learned potential PET-MAD, which also gave the vibrations, and relaxed with its cell in r²SCAN (our DFT code). The gap with vibrations is from one snapshot, so its difference from the gap at rest is noisy. A gap is at Γ. It passes over one filled level for every 20 anions, and up to as many empty ones that are spread over fewer than ten atoms. The optical permittivity is from r²SCAN in VASP.", "check_against_measurements": {"summary": "Barriers for holes were compared with 18 photoemission values from three groups, mostly of simple oxides on GaN. A change of insulator within one group's values was 0.63 eV off, against 1.03 eV for predicting no change, but among the metal oxides alone it was hardly better than predicting no change. Barriers for electrons failed the same check (1.6 eV off, no better than no change), and oxynitrides, the interface's own dipole and the other properties are unchecked.", "properties": {"barrier for holes": {"bar": "missed, with an error in a change of 0.63 eV, where 0.5 was allowed and predicting no change gives 1.03", "least_change_taken_as_resolved": "0.65 eV"}}, "failed": {"barrier for electrons": "an error in a change of 1.63 eV, against a bar of 0.50 and 1.60 for predicting no change"}}, "known_limit": "Against 12 measured cases on GaN and SiC, ten of this method's conduction edges were within about 0.8 eV, as often high as low. MgO's was about 3 eV too low, and that of an oxide of Al and Ti 1.5 eV too high. So a change in the barrier for electrons between insulators was no better than predicting none. Where our DFT code holds a lanthanide's 4f shell in the core, it uses pslibrary's PAW files with an added f projector. That projector was set by agreement with VASP, so a repeat in VASP isn't wholly independent.", "caveats": ["The learned potential treated Sm as Y. DFT has Sm with its 4f shell in the core, so the edges leave out any 4f levels.", "By our own rule, a cell is partly crystallised if its cations' strongest Bragg peak is over half a perfect crystal's. Glassy ones have 0.15 to 0.4 of it, and some lie between.", "The hybrid's gaps of these glasses can miss those of real films by about 2 eV either way. Silica's is 9.9 eV against a measured 8.9 (Afanas'ev and Stesmans, 2000), and MgO's barriers on GaN are 2.3 eV for holes and 0.1 for electrons, against a measured 1.2 and 2.8 (Supardan and colleagues, 2019)."], "quench_ps": 13.8, "partly_crystallised": false, "density_g_cm3": 5.136, "optical_permittivity_zz": 3.303, "gap_ev": {"r2scan": 4.173, "hse06": 5.208, "dielectric_dependent_pbe0": 6.441, "dielectric_dependent_pbe0_with_vibrations": 6.087}, "cations": {"Al": {"anions_around": 4.346, "median_bond_angstrom": 1.79}, "Sm": {"anions_around": 6.667, "median_bond_angstrom": 2.368}}, "largest_force_left_ev_angstrom": 0.048, "structure_from_learned_potential": {"lattice_angstrom": [[11.164, 0.0, 0.0], [0.0, 11.164, 0.0], [0.0, 0.0, 11.164]], "sites_fractional": [["Al", 0.9395, 0.9283, 0.1693], ["O", 0.5977, 0.3715, 0.7385], ["O", 0.3288, 0.4908, 0.1739], ["Al", 0.9282, 0.1725, 0.9767], ["O", 0.981, 0.0292, 0.0503], ["O", 0.0786, 0.4075, 0.6184], ["O", 0.5821, 0.862, 0.8279], ["Sm", 0.9028, 0.309, 0.2641], ["O", 0.0392, 0.9191, 0.3021], ["O", 0.3431, 0.2451, 0.0626], ["O", 0.9163, 0.4289, 0.4355], ["O", 0.524, 0.1718, 0.1693], ["O", 0.4586, 0.7376, 0.4711], ["O", 0.4528, 0.3797, 0.9122], ["Sm", 0.7009, 0.0941, 0.1184], ["Al", 0.8578, 0.1342, 0.7168], ["Sm", 0.3863, 0.0887, 0.6338], ["O", 0.148, 0.8674, 0.0925], ["Al", 0.567, 0.4884, 0.8715], ["Al", 0.3714, 0.273, 0.4253], ["O", 0.68, 0.6979, 0.5908], ["Al", 0.4959, 0.2807, 0.0334], ["Al", 0.3515, 0.6066, 0.0715], ["O", 0.8236, 0.5129, 0.6259], ["Sm", 0.1581, 0.0842, 0.3736], ["O", 0.3714, 0.7321, 0.1733], ["O", 0.5334, 0.5126, 0.5357], ["O", 0.6017, 0.8301, 0.0922], ["O", 0.9625, 0.4896, 0.0243], ["Al", 0.819, 0.5034, 0.9583], ["Sm", 0.0017, 0.8895, 0.7359], ["O", 0.8187, 0.6816, 0.3535], ["O", 0.4462, 0.0549, 0.8211], ["O", 0.8716, 0.5892, 0.8396], ["Al", 0.2195, 0.3299, 0.6072], ["Al", 0.9196, 0.3887, 0.5886], ["O", 0.0743, 0.2331, 0.9678], ["Sm", 0.7365, 0.5339, 0.4411], ["O", 0.465, 0.6087, 0.9551], ["O", 0.3465, 0.1526, 0.3298], ["O", 0.185, 0.1189, 0.1792], ["Sm", 0.6912, 0.9022, 0.6356], ["Al", 0.6573, 0.5185, 0.1668], ["O", 0.2654, 0.938, 0.7015], ["O", 0.241, 0.2364, 0.7619], ["Al", 0.4811, 0.7328, 0.8456], ["Al", 0.5266, 0.6614, 0.5914], ["Al", 0.4596, 0.8644, 0.1489], ["Sm", 0.4128, 0.5514, 0.3503], ["O", 0.2007, 0.6363, 0.0245], ["Al", 0.7717, 0.6362, 0.7192], ["O", 0.2035, 0.0323, 0.9173], ["O", 0.9776, 0.1616, 0.3731], ["Sm", 0.7389, 0.7924, 0.9556], ["Al", 0.4474, 0.8905, 0.4285], ["Al", 0.3264, 0.9592, 0.8485], ["O", 0.7391, 0.601, 0.0587], ["Al", 0.4943, 0.3859, 0.623], ["O", 0.2067, 0.4339, 0.907], ["O", 0.8575, 0.245, 0.6031], ["O", 0.8062, 0.9831, 0.238], ["O", 0.6865, 0.099, 0.7379], ["O", 0.0048, 0.0877, 0.7847], ["O", 0.6298, 0.6242, 0.8088], ["O", 0.4198, 0.6969, 0.7023], ["O", 0.8395, 0.227, 0.8514], ["O", 0.843, 0.2241, 0.0965], ["O", 0.8789, 0.7906, 0.1174], ["O", 0.0978, 0.7621, 0.8519], ["O", 0.2349, 0.1859, 0.5328], ["O", 0.7134, 0.2233, 0.3194], ["O", 0.4827, 0.3615, 0.3517], ["Sm", 0.2659, 0.7728, 0.5834], ["O", 0.5995, 0.187, 0.9457], ["Sm", 0.2006, 0.7829, 0.2742], ["Sm", 0.9406, 0.8072, 0.4356], ["Sm", 0.8125, 0.096, 0.4388], ["O", 0.346, 0.4148, 0.6835], ["O", 0.5929, 0.607, 0.2799], ["Sm", 0.187, 0.3628, 0.0925], ["Sm", 0.0694, 0.5655, 0.876], ["O", 0.7825, 0.4652, 0.2469], ["O", 0.2706, 0.3944, 0.4554], ["O", 0.5798, 0.3855, 0.1319], ["O", 0.2487, 0.6446, 0.4247], ["O", 0.3459, 0.8161, 0.9122], ["O", 0.8232, 0.7952, 0.7539], ["O", 0.4664, 0.2493, 0.5535], ["Al", 0.1981, 0.7823, 0.9705], ["Al", 0.6852, 0.2718, 0.8365], ["O", 0.6999, 0.4103, 0.9251], ["O", 0.2847, 0.9057, 0.4222], ["Sm", 0.9223, 0.6047, 0.1872], ["O", 0.7312, 0.9912, 0.9566], ["Al", 0.1427, 0.0237, 0.0639], ["O", 0.5102, 0.9655, 0.5502], ["Al", 0.1333, 0.1564, 0.8436], ["Al", 0.3192, 0.3626, 0.8311], ["Sm", 0.1082, 0.5008, 0.4118], ["Al", 0.5818, 0.2872, 0.2625], ["O", 0.0662, 0.4186, 0.2394], ["O", 0.7571, 0.8995, 0.4477], ["O", 0.3728, 0.9847, 0.1059], ["O", 0.0662, 0.7893, 0.5816], ["Al", 0.603, 0.0329, 0.8625], ["O", 0.5172, 0.9055, 0.293], ["O", 0.0476, 0.6723, 0.3167], ["Sm", 0.6911, 0.8101, 0.2744], ["Al", 0.3584, 0.1269, 0.1719], ["O", 0.8704, 0.0023, 0.6182]]}, "structure_after_r2scan": {"lattice_angstrom": [[11.164, 0.11, -0.112], [0.11, 11.198, -0.255], [-0.112, -0.255, 11.553]], "sites_fractional": [["Al", 0.9438, 0.9268, 0.1648], ["O", 0.5923, 0.3634, 0.743], ["O", 0.3313, 0.4998, 0.1633], ["Al", 0.9234, 0.1647, 0.9805], ["O", 0.9803, 0.0253, 0.0498], ["O", 0.0862, 0.4176, 0.6254], ["O", 0.5754, 0.8534, 0.831], ["Sm", 0.9086, 0.2965, 0.2638], ["O", 0.0513, 0.9246, 0.2873], ["O", 0.3391, 0.2471, 0.0634], ["O", 0.9184, 0.424, 0.4412], ["O", 0.5162, 0.1682, 0.1676], ["O", 0.4655, 0.7379, 0.472], ["O", 0.4547, 0.3771, 0.917], ["Sm", 0.6964, 0.0795, 0.117], ["Al", 0.8944, 0.1507, 0.7125], ["Sm", 0.4092, 0.1054, 0.6628], ["O", 0.1423, 0.8603, 0.0826], ["Al", 0.5695, 0.4806, 0.8692], ["Al", 0.3774, 0.2725, 0.43], ["O", 0.6786, 0.6953, 0.5973], ["Al", 0.492, 0.2785, 0.0343], ["Al", 0.3565, 0.607, 0.061], ["O", 0.8399, 0.5239, 0.6323], ["Sm", 0.1641, 0.0868, 0.3762], ["O", 0.3821, 0.7363, 0.1552], ["O", 0.5346, 0.5091, 0.5399], ["O", 0.602, 0.8658, 0.0962], ["O", 0.9651, 0.4812, 0.0129], ["Al", 0.8157, 0.4975, 0.9585], ["Sm", 0.004, 0.8929, 0.7393], ["O", 0.8256, 0.6836, 0.3588], ["O", 0.4353, 0.0452, 0.8542], ["O", 0.8549, 0.5968, 0.8541], ["Al", 0.2268, 0.3437, 0.5969], ["Al", 0.9289, 0.3976, 0.59], ["O", 0.0651, 0.2279, 0.9625], ["Sm", 0.741, 0.5373, 0.4427], ["O", 0.4656, 0.6059, 0.946], ["O", 0.3429, 0.1622, 0.3255], ["O", 0.1732, 0.1313, 0.1771], ["Sm", 0.686, 0.9072, 0.6426], ["Al", 0.6617, 0.5101, 0.1692], ["O", 0.2681, 0.9451, 0.7031], ["O", 0.2645, 0.2196, 0.7839], ["Al", 0.4774, 0.7249, 0.8399], ["Al", 0.5264, 0.66, 0.5905], ["Al", 0.4554, 0.8756, 0.1505], ["Sm", 0.4165, 0.5502, 0.3428], ["O", 0.2034, 0.6306, 0.014], ["Al", 0.7689, 0.6378, 0.7233], ["O", 0.1934, 0.0211, 0.9205], ["O", 0.9724, 0.1556, 0.3907], ["Sm", 0.7387, 0.7852, 0.9523], ["Al", 0.4458, 0.8899, 0.4316], ["Al", 0.3174, 0.9511, 0.8486], ["O", 0.7345, 0.5907, 0.0634], ["Al", 0.4994, 0.3866, 0.6236], ["O", 0.203, 0.4258, 0.8967], ["O", 0.8659, 0.2596, 0.613], ["O", 0.8159, 0.9811, 0.246], ["O", 0.6306, 0.1047, 0.7431], ["O", 0.0365, 0.0997, 0.7548], ["O", 0.6258, 0.6158, 0.8051], ["O", 0.4189, 0.6938, 0.6966], ["O", 0.8344, 0.1984, 0.8485], ["O", 0.838, 0.2187, 0.0943], ["O", 0.877, 0.7899, 0.117], ["O", 0.0988, 0.754, 0.8439], ["O", 0.2524, 0.1966, 0.5381], ["O", 0.7105, 0.2272, 0.3153], ["O", 0.4795, 0.358, 0.3493], ["Sm", 0.2685, 0.7819, 0.5802], ["O", 0.5983, 0.184, 0.9543], ["Sm", 0.209, 0.7841, 0.2631], ["Sm", 0.9454, 0.8276, 0.4244], ["Sm", 0.7965, 0.1086, 0.4497], ["O", 0.3496, 0.4044, 0.6875], ["O", 0.5994, 0.6061, 0.2781], ["Sm", 0.177, 0.3726, 0.0826], ["Sm", 0.0624, 0.5573, 0.8563], ["O", 0.7889, 0.462, 0.2474], ["O", 0.2741, 0.4004, 0.4582], ["O", 0.5785, 0.3807, 0.1357], ["O", 0.2533, 0.65, 0.4156], ["O", 0.3398, 0.8087, 0.9054], ["O", 0.824, 0.7936, 0.7549], ["O", 0.4831, 0.2518, 0.5457], ["Al", 0.1962, 0.7744, 0.9637], ["Al", 0.6751, 0.2508, 0.835], ["O", 0.7032, 0.399, 0.9205], ["O", 0.2842, 0.9069, 0.4204], ["Sm", 0.9257, 0.5993, 0.183], ["O", 0.7322, 0.9876, 0.9442], ["Al", 0.1481, 0.0178, 0.068], ["O", 0.5025, 0.9646, 0.554], ["Al", 0.1457, 0.155, 0.8506], ["Al", 0.3238, 0.3576, 0.832], ["Sm", 0.1065, 0.5135, 0.4123], ["Al", 0.5764, 0.2848, 0.2582], ["O", 0.0614, 0.428, 0.2398], ["O", 0.7503, 0.9083, 0.4517], ["O", 0.3473, 0.9852, 0.1225], ["O", 0.0629, 0.7979, 0.5772], ["Al", 0.5914, 0.0255, 0.8711], ["O", 0.5065, 0.9031, 0.2976], ["O", 0.051, 0.6813, 0.3118], ["Sm", 0.6894, 0.8111, 0.2755], ["Al", 0.3482, 0.1371, 0.1726], ["O", 0.857, 0.017, 0.6333]]}, "run_times": ["r²SCAN and HSE06 on the channel's crystal in our DFT code (4 atoms): 11 s on 16 vCPUs (Intel Xeon).", "melt, quench and vibrations of the glass with PET-MAD, 6 runs (110 atoms): 822 to 924 s each on 4 vCPUs (Intel Xeon).", "r²SCAN relaxation of the glass in our DFT code, 6 runs (110 atoms): 108 to 467 s each on 16 vCPUs (AMD EPYC, Intel Xeon).", "levels of the glass in our DFT code, once with HSE06 and twice with dielectric-dependent PBE0, 6 runs (110 atoms): 284 to 416 s each on 16 vCPUs (Intel Xeon).", "melt and quench of the insulator on the channel with PET-MAD, 10 runs (297 atoms): 1,193 to 1,898 s each on 16 vCPUs (AMD EPYC).", "r²SCAN relaxation of the stack in our DFT code, 10 runs (387 atoms): 485 to 856 s each on 16 vCPUs (AMD EPYC, Intel Xeon)."]}